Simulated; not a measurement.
{"material": "amorphous Si₅₂Na₂₀P₁₆B₁₂ oxide", "nominal_atomic_percent": {"B": 4.41, "Na": 7.35, "O": 63.24, "P": 5.88, "Si": 19.12}, "how_its_cells_were_made": "The learned potential PET-MAD-S 1.6 cooled 6 melts of about 102 atoms (starting temperature 3800 to 4500 K) at 100 to 120 K/ps, with its pressure corrected to DFT's, to 45% of their starting temperature, and then to 300 K in a few ps. VASP, in r²SCAN+rVV10 without spin, then relaxed each glass's atoms and volume at 0 K. Springs kept the hot anions from pairing. So fast a quench leaves more disorder than a real glass has, and the composition may really crystallise or unmix.", "cell": "Number 4 of 6. One cell's values scatter about the glass's.", "atoms_in_the_cell": {"B": 5, "Na": 7, "O": 64, "P": 6, "Si": 19}, "structure": {"method": "A learned potential's quench, last relaxed in r²SCAN+rVV10 by our DFT code.", "cubic_cell_side_angstrom": 11.236, "positions_angstrom": {"B": [[8.79, 11.13, 10.29], [5.17, 7.86, 10.54], [2.85, 1.32, 8.11], [3.09, 4.97, 9.64], [0.69, 8.29, 0.79]], "Na": [[1.93, 4.92, 4.55], [5.02, 7.37, 4.66], [6.16, 2.77, 4.31], [3.24, 9.86, 9.02], [8.12, 2.06, 7.01], [10.58, 10.76, 2.79], [2.91, 1.79, 4.11]], "O": [[3.0, 0.95, 9.42], [8.01, 0.01, 8.89], [7.16, 7.74, 5.7], [3.98, 1.7, 7.4], [1.06, 3.02, 3.76], [7.74, 10.59, 2.52], [5.31, 7.2, 7.29], [2.7, 7.64, 7.56], [5.16, 4.02, 1.43], [1.07, 4.7, 0.53], [1.02, 6.06, 6.42], [6.45, 7.61, 10.22], [10.36, 3.48, 2.21], [10.94, 3.33, 9.97], [10.37, 1.65, 7.98], [4.07, 10.49, 6.89], [6.44, 1.65, 1.7], [10.95, 10.67, 6.65], [9.25, 5.86, 1.66], [2.03, 0.27, 2.76], [9.53, 9.9, 10.28], [6.2, 2.84, 10.57], [2.27, 3.88, 9.58], [9.7, 8.36, 6.01], [5.97, 8.7, 2.91], [8.03, 4.14, 3.17], [7.63, 3.76, 5.74], [5.33, 5.87, 3.08], [0.75, 8.73, 10.65], [7.98, 8.18, 1.29], [2.67, 10.86, 0.39], [7.77, 11.22, 0.02], [10.83, 8.61, 8.31], [4.09, 1.82, 0.47], [1.53, 2.05, 0.08], [5.56, 10.54, 9.5], [8.48, 3.01, 9.18], [4.2, 7.88, 9.57], [4.98, 1.02, 5.21], [3.24, 5.68, 10.8], [7.86, 7.02, 8.14], [10.13, 3.78, 4.69], [4.13, 3.69, 3.7], [2.9, 7.1, 5.09], [3.46, 9.45, 2.34], [1.08, 8.58, 6.03], [6.87, 9.41, 7.66], [5.51, 10.56, 1.16], [10.25, 1.45, 3.71], [7.16, 5.16, 9.87], [3.07, 5.29, 2.14], [9.03, 6.93, 10.52], [1.04, 9.5, 1.71], [4.77, 8.1, 0.57], [8.36, 3.69, 0.51], [1.67, 1.2, 7.44], [6.22, 0.54, 7.34], [3.78, 5.41, 8.54], [10.59, 8.01, 1.22], [0.53, 10.85, 9.13], [8.6, 8.46, 3.74], [8.94, 6.03, 4.84], [1.64, 7.25, 1.07], [9.68, 1.02, 10.43]], "P": [[1.91, 7.23, 6.2], [10.82, 2.83, 3.62], [4.47, 4.75, 2.68], [6.62, 10.72, 8.5], [4.74, 0.55, 6.6], [2.28, 10.37, 1.86]], "Si": [[8.66, 7.57, 5.08], [8.99, 4.29, 1.87], [8.61, 4.42, 4.72], [7.57, 3.69, 10.35], [10.93, 9.02, 6.76], [9.89, 2.24, 9.44], [4.01, 6.98, 8.23], [6.91, 0.12, 1.32], [0.25, 0.47, 7.78], [2.22, 5.81, 0.84], [6.79, 7.85, 7.26], [10.97, 9.5, 9.68], [1.12, 3.5, 10.7], [7.58, 8.97, 2.63], [4.94, 9.18, 1.74], [2.82, 1.14, 11.02], [9.25, 7.26, 0.86], [7.66, 6.68, 9.71], [5.47, 2.58, 0.75]]}}, "density": {"method": "The volume that VASP's r²SCAN+rVV10 gave after the learned potential's quench.", "known_error": "It was 4% from the measured density (root mean square) in 45 oxide glasses and dense films.", "g_per_cm3": 2.29}, "thermal_conductivity": {"method": "Calculated by the harmonic theory of Allen and Feldman, in r²SCAN+rVV10 without spin, by our plane-wave PAW DFT code. That relaxed the cell's atoms again at its volume, to 0.003 eV/Å, and found its force constants by perturbation theory, at 500 eV and Γ. They were interpolated to 4×4×4 wavevectors, with the long-ranged forces of the Born charges. A mode's diffusivity sums its couplings to the others by the heat flux, and we gave that sum's delta function a Gaussian's standard deviation of 1.5 meV, which is four spacings of the lower half of the modes. The modes have Bose–Einstein statistics, and the structure is frozen at every temperature. Anharmonicity, the long free paths of sound waves, any electrons' heat and a film's interfaces are left out.", "known_error": "It usually reads low, and it failed its check on films. For about 55 bulk oxide glasses at room temperature, it gave a median 0.8 of the measured value, and 0.65 to 1.1 for eight in ten. About a quarter of those were measured as diffusivities, which we multiplied by our own heat capacities. For 19 oxide and nitride films the median was 0.8 too, but that range was 0.5 to 1.6, and it predicted the changes between one laboratory's films no better than assuming none. In–Zn and In–Ga–Zn oxides read 0.45 to 0.75, and no oxide of Hf or Zr could be checked. Other temperatures are nearly unchecked, and the cold values can be much lower still, as Si₃N₄'s was at 100 K.", "cautions": ["Some of these results are doubtful; see the notes after them."], "at_300_k_w_per_m_k": 0.724, "along_x_y_and_z_at_300_k_w_per_m_k": [0.807, 0.815, 0.552], "by_temperature_w_per_m_k": {"100 K": 0.39, "150 K": 0.521, "200 K": 0.611, "250 K": 0.675, "300 K": 0.724, "400 K": 0.793, "500 K": 0.837, "600 K": 0.866}, "notes_on_the_results": {"cautions": ["In this cell, some interpolated modes away from Γ are imaginary, and are left out."]}}, "dielectric_response": {"method": "Perturbation theory in r²SCAN+rVV10 by our DFT code, on a shifted 2×2×2 mesh, with the ions' part from the harmonic modes at Γ. One soft mode can dominate that part in a cell.", "known_error": "These weren't themselves checked against measurements. In 356 oxide cells both constants were a median 2% above those of a method in VASP, whose static constant erred by about 25% against measured oxides. That one was 1.6 to 1.8 times too high for five of nine films with much La or Zr, and only 0.4 to 0.6 of the four highest measured constants, those of Nb₂O₅, SrTa₂O₆, LaLuO₃ and a bismuth borate.", "electronic_dielectric_constant": 2.17, "static_dielectric_constant": 5.88, "mean_born_charges_e": {"B": 2.39, "Na": 1.1, "O": -1.55, "P": 3.22, "Si": 3.18}}, "run_times": ["r²SCAN+rVV10 relaxation, perturbation theory with a field and Allen–Feldman sums in our DFT code (101 atoms): 323 s on 16 vCPUs (AMD EPYC)."]}